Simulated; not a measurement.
{"formula": "In4Sn3O12", "space_group": "P1", "property": "surface energy and band edges", "of": {"face": "(3 1 0)", "terminations": ["SnO3, with In3Sn2O6 at 0.29 Å beneath it as cut", "InO3, with In3Sn2O6 at 0.30 Å beneath it as cut"]}, "method": {"name": "r²SCAN on a slab, with HSE06 for the band edges that are marked so", "program": "dft", "known_error": "In our tests on ten faces, ionisation energies were on average 0.4 eV off in HSE06 and 0.8 in r²SCAN, and up to 1.1 and 1.7 too low (MgO), and seven faces' affinities 0.3 and 0.4 eV off on average, and up to 0.9 and 1.2; the surface energy is untested."}, "notes": ["The band edges are the crystal's own, and leave out the face's states in the gap, which either side may hold.", "The cut breaks 11.6 In–O (2.11 to 2.62 Å) and 7.0 Sn–O (2.03 to 2.23 Å) bonds per nm², for the two new faces together.", "The slab's two sides differ, so its energy and stress are their means, and any pair of numbers is in the order of the terminations.", "The slab is bare and stoichiometric. A learned potential (PET-OMat) chose its cut and starting positions, from which r²SCAN relaxed it, with its middle held. A reconstruction may have been missed.", "The values leave out spin–orbit coupling.", "The remaining notes are on the crystal's structure and ground state.", "The gap of an oxide of Zn, Cd, In or tetravalent Sn in r²SCAN is often half the real one."], "caution": "Some of these results are doubtful; see the notes after them.", "values": {"mean_surface_energy_J_per_m2": 1.42, "ionisation_energy_eV": [6.86, 7.01], "electron_affinity_eV": [5.07, 5.22], "ionisation_energy_hse06_eV": [7.53, 7.69], "electron_affinity_hse06_eV": [4.78, 4.95], "filled_surface_states_above_valence_top_eV": 0.73, "mean_tensile_surface_stress_averaged_over_directions_N_per_m": 1.9, "outer_atoms_move_out_from_slab_middle_A": [{"O": {"least": -0.07, "greatest": 0.29}, "Sn": -0.26}, {"In": -0.16, "O": {"least": -0.07, "greatest": 0.32}}]}, "structure": {"cell": {"a": 6.184, "b": 6.242, "c": 6.273, "alpha": 99.47, "beta": 99.46, "gamma": 99.46}, "sites": [["In", "1a", 0, 0, 0], ["In", "1a", 0.0924, 0.5525, 0.2547], ["In", "1a", 0.5343, 0.2897, 0.18], ["In", "1a", 0.7058, 0.8153, 0.4666], ["Sn", "1a", 0.2558, 0.0831, 0.5444], ["Sn", "1a", 0.3968, 0.6902, 0.8627], ["Sn", "1a", 0.7922, 0.3746, 0.7243], ["O", "1a", 0.0781, 0.5859, 0.9063], ["O", "1a", 0.2159, 0.2647, 0.294], ["O", "1a", 0.3022, 0.7595, 0.5544], ["O", "1a", 0.3403, 0.0032, 0.9568], ["O", "1a", 0.4521, 0.373, 0.7511], ["O", "1a", 0.478, 0.6252, 0.1739], ["O", "1a", 0.574, 0.105, 0.4609], ["O", "1a", 0.7147, 0.7684, 0.8058], ["O", "1a", 0.8106, 0.2736, 0.0248], ["O", "1a", 0.8144, 0.4975, 0.4479], ["O", "1a", 0.9856, 0.1179, 0.6822], ["O", "1a", 0.9841, 0.8667, 0.2874]], "relaxed_in": "r²SCAN", "starting_structure": "a calculated one from the Materials Project", "slab": {"atoms": 171, "thickness_A": 16.1, "surface_cell": {"a": 6.27, "b": 20.66, "gamma": 84.3}}}, "ground_state": {"method": "r²SCAN", "program": "dft", "energy_above_hull_meV_per_atom": 40, "magnetic_order": "none"}, "notes_on_the_results": {"notes": ["The surface stress isn't converged with thickness: a thinner slab gives 2.2 N/m."]}, "run_times": {"this_property": ["The learned potential PET-OMat, first guess at the structure, which DFT may not use (19 atoms): 10 s on 4 vCPUs (AMD EPYC).", "The learned potential PET-OMat, screening and relaxations of candidate slabs, 5 runs (at most 128 atoms): from 80 s (1 face) to 12 min (21 faces) on 16 vCPUs (AMD EPYC), summing to 20 min.", "r²SCAN single point, 25 runs: from 8 s (19 atoms, 81 k-points) to 12 min (171 atoms, 28 k-points, cell with vacuum) on 16 vCPUs, summing to 59 min.", "r²SCAN single point, 2 runs (19 atoms): 20 s (56 k-points) and 26 s (72 k-points) on 4 vCPUs (AMD EPYC).", "r²SCAN relaxation in a fixed cell, 6 runs (cell with vacuum): from 49 s (76 atoms, 6 k-points, 6 steps) to 3.1 min (171 atoms, 4 k-points, 6 steps) on 16 vCPUs (AMD EPYC), summing to 11 min.", "r²SCAN single point with band energies, 3 runs (cell with vacuum): from 3.1 min (114 atoms, 8 k-points, bands at 17 k-points) to 6.0 min (171 atoms, 6 k-points, bands at 17 k-points) on 16 vCPUs (AMD EPYC), summing to 13 min.", "r²SCAN single point with band energies, 2 runs (19 atoms, bands at 1 k-point): 13 s (36 k-points) and 20 s (48 k-points) on 4 vCPUs (AMD EPYC).", "HSE06 single point with band energies (19 atoms, 48 k-points, bands at 1 k-point): 44 s on 16 vCPUs (AMD EPYC).", "HSE06 single point, 2 runs (114 atoms, 2 k-points, cell with vacuum): 37 to 58 min each on 32 vCPUs.", "HSE06 single point (76 atoms, 2 k-points, cell with vacuum): 14 min on 16 vCPUs (AMD EPYC).", "Together these used 82 vCPU-hours.", "These runs were for 5 cuts of its faces together."]}}